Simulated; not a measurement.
{"formula": "LaV3O9", "space_group": "C222_1", "property": "effective masses", "method": {"name": "r²SCAN without spin–orbit coupling or phonons, as the bare bands' conductivity masses, averaged over each edge's carriers at 300 K", "program": "The DFT code and BoltzTraP2 26.3.1"}, "notes": ["A carrier's mass is the harmonic mean over directions.", "The distance to the next band is the least at one k-point, among the states within 0.1 eV of the edge.", "Values are capped at 50 mₑ. A heavier mass is only rough, and the interpolation's noise can make it far too light.", "Coordinates of k are in the reciprocal axes of the conventional cell.", "The remaining notes are on the crystal's structure and ground state.", "In our tests on thirteen oxides of pentavalent V, the gap in r²SCAN was from 13% narrower than the measured one to 30% wider, and more often wider."], "caution": "Some of these results are doubtful; see the notes after them.", "structure": {"cell": {"a": 9.054, "b": 11.967, "c": 7.758}, "sites": [["La", "4a", 0.1125, 0, 0], ["V", "4a", 0.7482, 0, 0], ["V", "8c", 0.02, 0.3226, 0.4645], ["O", "4b", 0, 0.3672, 0.25], ["O", "8c", 0.0053, 0.186, 0.4776], ["O", "8c", 0.1349, 0.3883, 0.9361], ["O", "8c", 0.1414, 0.0221, 0.6696], ["O", "8c", 0.1799, 0.3704, 0.537]], "relaxed_in": "r²SCAN", "starting_structure": "a calculated one from the Alexandria database"}, "values": {"electron_mass_mₑ": 5.3, "electron_masses_by_direction_mₑ": {"along a": 4.4, "along b": 5.2, "along c": 7.0}, "electron_density_of_states_mass_mₑ": 5.8, "effective_density_of_conduction_states_at_300_K_per_cm3": 3.5e+20, "conduction_bottom_at": "near k = (0.47, 0, 0)", "distance_to_the_next_conduction_band_eV": 0.0, "hole_mass_mₑ": 3.4, "hole_masses_by_direction_mₑ": {"along a": 2.0, "along b": 2.7, "along c": "over 50"}, "hole_density_of_states_mass_mₑ": 5.7, "effective_density_of_valence_states_at_300_K_per_cm3": 3.4e+20, "valence_top_at": "Γ", "distance_to_the_next_valence_band_eV": 0.0}, "ground_state": {"method": "r²SCAN", "program": "dft", "energy_above_hull_meV_per_atom": 33, "magnetic_order": "none"}, "notes_on_the_results": {"notes": ["Holes, whose edge lies at Γ: 2.03 mₑ along a, 2.70 along b and 89 along c, with a harmonic mean of 3.43. Their density-of-states mass, with all bands and valleys, is 5.70 mₑ. At the edge's own wavevector, the next band lies 0.03 eV lower. Among the states within 0.1 eV of the edge, that vertical distance falls to zero.", "The remaining notes are on the crystal's structure and ground state.", "Another structure of this formula, one from the Materials Project in space group P2_1/m, lies 19 meV per atom below the crystal."], "on_the_method": {"known_error": "We have no test on bands as narrow as its electrons' and holes', whose masses depend strongly on the functional, and whose real carriers often hop as small polarons."}}, "run_times": {"this_property": ["r²SCAN single point with band energies, 4 runs (26 atoms, 3×3×3 k-mesh): from 15 s (bands at 32 k-points) to 93 s (bands at 320 k-points) on 16 vCPUs (AMD EPYC), summing to 4.1 min.", "r²SCAN single point with band energies, 2 runs (26 atoms, 3×3×3 k-mesh): 22 s (bands at 1 k-point) and 31 s (bands at 14 k-points) on 4 vCPUs (AMD EPYC).", "BoltzTraP2, band interpolation and Boltzmann transport (26 atoms, 10 bands, 214 irreducible k-points): 5 s on 4 vCPUs (Intel Xeon).", "Together these used 69 vCPU-minutes."]}}